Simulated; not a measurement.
{"material": "amorphous La₃₉Hf₃₃Zr₂₈ oxide", "nominal_atomic_percent": {"Hf": 11.76, "La": 13.9, "O": 64.35, "Zr": 9.98}, "how_its_cells_were_made": "The learned potential PET-MAD-S 1.6 cooled 6 melts of about 100 atoms (starting temperature 4400 to 4500 K) at 98 to 99 K/ps, with its pressure corrected to DFT's, to 45% of their starting temperature, and then to 300 K in a few ps. VASP, in r²SCAN+rVV10 without spin, then relaxed each glass's atoms and volume at 0 K. Springs kept the hot anions from pairing. So fast a quench leaves more disorder than a real glass has, and the composition may really crystallise or unmix.", "cell": "Number 3 of 6. One cell's values scatter about the glass's.", "atoms_in_the_cell": {"Hf": 12, "La": 14, "O": 65, "Zr": 10}, "structure": {"method": "A learned potential's quench, last relaxed in r²SCAN+rVV10 by our DFT code.", "cubic_cell_side_angstrom": 11.13, "positions_angstrom": {"Hf": [[2.0, 9.48, 3.87], [8.08, 9.65, 3.68], [4.94, 8.2, 3.23], [9.61, 6.36, 8.82], [7.73, 6.37, 3.7], [8.47, 4.88, 0.61], [3.14, 8.04, 0.33], [5.46, 2.19, 7.16], [1.84, 0.56, 6.98], [6.88, 8.0, 7.17], [1.18, 5.31, 10.84], [5.32, 4.87, 1.44]], "La": [[10.44, 7.78, 1.6], [2.86, 2.41, 4.05], [4.78, 10.15, 9.14], [4.84, 5.58, 9.12], [6.4, 2.11, 10.36], [8.82, 0.29, 0.78], [3.27, 7.91, 6.71], [7.03, 8.06, 0.21], [0.63, 9.46, 9.24], [8.57, 0.48, 7.32], [10.25, 8.31, 6.03], [6.91, 2.35, 3.64], [10.51, 1.01, 4.3], [1.53, 4.1, 7.42]], "O": [[10.8, 5.14, 6.25], [2.03, 1.79, 1.02], [8.49, 9.26, 1.76], [4.3, 0.87, 10.83], [6.65, 0.87, 5.75], [0.23, 3.13, 3.41], [3.0, 10.68, 2.34], [4.01, 6.72, 4.42], [0.0, 5.09, 9.17], [1.67, 0.06, 4.86], [7.16, 4.13, 2.0], [8.49, 6.48, 1.81], [8.82, 1.32, 9.59], [5.41, 9.41, 6.85], [1.23, 7.28, 0.04], [4.72, 3.05, 8.8], [3.95, 0.77, 6.44], [7.06, 3.35, 7.19], [3.31, 5.52, 7.05], [4.79, 1.08, 3.61], [1.81, 4.44, 1.48], [8.6, 4.57, 9.67], [3.89, 9.27, 4.7], [4.5, 3.2, 5.65], [10.82, 10.22, 0.05], [9.86, 3.01, 7.57], [0.44, 9.71, 2.66], [2.67, 4.54, 9.71], [6.22, 0.75, 8.43], [9.2, 7.86, 3.93], [1.39, 2.31, 5.99], [4.84, 8.9, 1.2], [8.44, 9.25, 7.44], [10.86, 1.06, 1.9], [5.57, 6.43, 6.92], [9.28, 2.89, 0.6], [1.38, 8.32, 5.39], [2.4, 9.86, 10.89], [2.26, 1.7, 8.64], [9.17, 5.05, 4.25], [3.76, 6.14, 0.94], [8.87, 2.5, 5.14], [6.37, 8.01, 9.07], [11.13, 10.98, 7.44], [2.14, 4.71, 4.58], [11.01, 7.6, 8.14], [0.65, 3.0, 10.44], [6.48, 10.46, 11.07], [8.42, 0.49, 3.13], [6.77, 8.03, 4.68], [6.54, 5.61, 11.01], [6.76, 4.92, 4.89], [6.03, 6.7, 2.47], [6.45, 1.42, 1.48], [2.85, 7.95, 2.55], [4.63, 3.49, 0.22], [6.04, 10.01, 3.26], [3.7, 7.69, 9.58], [8.46, 6.42, 7.13], [0.67, 6.43, 3.15], [9.31, 10.3, 5.16], [4.33, 4.38, 3.15], [9.18, 7.28, 10.48], [2.58, 9.92, 7.87], [10.55, 5.07, 0.81]], "Zr": [[9.92, 3.03, 9.53], [5.1, 10.86, 5.2], [0.07, 4.93, 4.32], [8.67, 4.17, 6.21], [5.05, 11.11, 1.5], [2.98, 2.52, 10.37], [4.79, 5.17, 5.45], [2.65, 5.85, 2.89], [0.19, 2.98, 1.37], [1.31, 10.97, 1.18]]}}, "density": {"method": "The volume that VASP's r²SCAN+rVV10 gave after the learned potential's quench.", "known_error": "It was 4% from the measured density (root mean square) in 45 oxide glasses and dense films.", "g_per_cm3": 7.27}, "thermal_conductivity": {"method": "Calculated by the harmonic theory of Allen and Feldman, in r²SCAN+rVV10 without spin, by our plane-wave PAW DFT code. That relaxed the cell's atoms again at its volume, to 0.003 eV/Å, and found its force constants by perturbation theory, at 500 eV and Γ. They were interpolated to 4×4×4 wavevectors, with the long-ranged forces of the Born charges. A mode's diffusivity sums its couplings to the others by the heat flux, and we gave that sum's delta function a Gaussian's standard deviation of 0.98 meV, which is four spacings of the lower half of the modes. The modes have Bose–Einstein statistics, and the structure is frozen at every temperature. Anharmonicity, the long free paths of sound waves, any electrons' heat and a film's interfaces are left out.", "known_error": "It usually reads low, and it failed its check on films. For about 55 bulk oxide glasses at room temperature, it gave a median 0.8 of the measured value, and 0.65 to 1.1 for eight in ten. About a quarter of those were measured as diffusivities, which we multiplied by our own heat capacities. For 19 oxide and nitride films the median was 0.8 too, but that range was 0.5 to 1.6, and it predicted the changes between one laboratory's films no better than assuming none. In–Zn and In–Ga–Zn oxides read 0.45 to 0.75, and no oxide of Hf or Zr could be checked. Other temperatures are nearly unchecked, and the cold values can be much lower still, as Si₃N₄'s was at 100 K.", "at_300_k_w_per_m_k": 0.839, "along_x_y_and_z_at_300_k_w_per_m_k": [0.857, 0.811, 0.848], "by_temperature_w_per_m_k": {"100 K": 0.434, "150 K": 0.594, "200 K": 0.707, "250 K": 0.785, "300 K": 0.839, "400 K": 0.904, "500 K": 0.939, "600 K": 0.959}}, "dielectric_response": {"method": "Perturbation theory in r²SCAN+rVV10 by our DFT code, on a shifted 2×2×2 mesh, with the ions' part from the harmonic modes at Γ. One soft mode can dominate that part in a cell.", "known_error": "These weren't themselves checked against measurements. In 356 oxide cells both constants were a median 2% above those of a method in VASP, whose static constant erred by about 25% against measured oxides. That one was 1.6 to 1.8 times too high for five of nine films with much La or Zr, and only 0.4 to 0.6 of the four highest measured constants, those of Nb₂O₅, SrTa₂O₆, LaLuO₃ and a bismuth borate.", "electronic_dielectric_constant": 4.49, "static_dielectric_constant": 26.0, "mean_born_charges_e": {"Hf": 4.92, "La": 4.25, "O": -2.6, "Zr": 5.03}}, "run_times": ["r²SCAN+rVV10 relaxation, perturbation theory with a field and Allen–Feldman sums in our DFT code (101 atoms): 603 s on 16 vCPUs (AMD EPYC)."]}